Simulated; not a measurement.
{"formula": "BaCu(SeO3)2", "space_group": "C2/c", "property": "electric field gradients and quadrupole couplings", "method": {"name": "r²SCAN", "program": "dft", "known_error": "In our tests on 74 crystals, none a known magnet or with a U, 83 quadrupole couplings lay typically 10% from the measured ones, but small ones can be far off, and in four salts with nearly degenerate d orbitals Fe's Mössbauer splittings were mostly 1.6 to 3 times too large."}, "notes": ["The gradients are for atoms at rest. Vzz is the tensor's principal value of largest size. A coupling is the size of eQVzz/h, for the isotope's tabulated quadrupole moment Q (Stone, IAEA, INDC(NDS)-0833, 2021). A site's number counts its element's sites in the structure's order.", "The gradients are those of the magnetic state, whose order, uneven filling of the orbitals or slight distortion can give a site a gradient or an asymmetry that the structure's symmetry forbids. Where it makes a site's atoms differ, the largest is given. An NQR line leaves out the hyperfine field of that order, which would split it.", "The remaining notes are on the crystal's structure and ground state.", "r²SCAN can choose the wrong magnetic order, or give one to a crystal that really has none."], "caution": "The crystal's structure or ground state is in some doubt; see the notes after the results.", "values": {"sites": {"Ba": {"Vzz_1e21_V_per_m2": -5.35, "asymmetry": 0.64, "isotope": "137Ba", "quadrupole_coupling_size_MHz": 30.5, "highest_NQR_line_MHz": 16.3}, "Cu": {"Vzz_1e21_V_per_m2": -5.65, "asymmetry": 0.29, "Vzz_axis": "at 89° to its shortest bond (to O)", "isotope": "63Cu", "quadrupole_coupling_size_MHz": 30.1, "highest_NQR_line_MHz": 15.2}, "Se": {"Vzz_1e21_V_per_m2": -34.4, "asymmetry": 0.11}, "O1": {"Vzz_1e21_V_per_m2": 13.1, "asymmetry": 0.5, "isotope": "17O", "quadrupole_coupling_size_MHz": 8.08, "highest_NQR_line_MHz": 2.32}, "O2": {"Vzz_1e21_V_per_m2": 13.4, "asymmetry": 0.37, "isotope": "17O", "quadrupole_coupling_size_MHz": 8.28, "highest_NQR_line_MHz": 2.42}, "O3": {"Vzz_1e21_V_per_m2": 14.2, "asymmetry": 0.11, "isotope": "17O", "quadrupole_coupling_size_MHz": 8.81, "highest_NQR_line_MHz": 2.64}}}, "structure": {"cell": {"a": 8.155, "b": 5.153, "c": 15.821, "beta": 90.71}, "sites": [["Ba", "4e", 0, 0.0242, 0.25], ["Cu", "4a", 0, 0, 0], ["Se", "8f", 0.1401, 0.494, 0.4098], ["O", "8f", 0.0251, 0.288, 0.0794], ["O", "8f", 0.0423, 0.2114, 0.9033], ["O", "8f", 0.183, 0.4536, 0.3072]], "relaxed_in": "r²SCAN", "starting_structure": "a measured one from the Crystallography Open Database"}, "ground_state": {"method": "r²SCAN", "program": "dft", "energy_above_hull_meV_per_atom": 0, "magnetic_order": "antiferromagnetic"}, "notes_on_the_results": {"notes": ["By Löwdin's projections, Cu's d orbitals hold 9.29 electrons, and dxy + dx²−y² − (dxz + dyz)/2 − dz² is −0.57, with z along the axis of Vzz. These counts move charge from anions to cations, so they compare only between sites with like neighbours, and to about 0.03 electron. A positive imbalance makes Vzz more positive, but uneven p orbitals, which aren't counted, often outweigh it.", "The remaining notes are on the crystal's structure and ground state.", "Without a U, the gap in r²SCAN of a compound with moments on an open d shell can be several times too narrow."]}, "run_times": {"this_property": ["r²SCAN single point with electric field gradients (40 atoms, 64 k-points, spin-polarised): 41 s on 16 vCPUs (AMD EPYC).", "r²SCAN single point (40 atoms, 64 k-points, spin-polarised): 1.8 min on 16 vCPUs (Intel Xeon).", "Together these used 39 vCPU-minutes."]}}